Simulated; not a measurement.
{"formula": "V6FeIr", "space_group": "Amm2", "property": "orbital make-up of the electronic states", "method": {"name": "r²SCAN, with Löwdin's projections of the states", "program": "our DFT code", "known_error": "In our tests on 61 crystals, our DFT code and VASP agreed within 0.05 eV on a centre and 1 point on a share nine times in ten, but another choice of orbitals often changes a share by 10 to 60% of itself, and typically moves a centre by 0.1 eV, or by 0.3 for an early metal's d and 0.7 for a metal's p."}, "notes": ["Our DFT code projects the states on free atoms' orbitals, made orthogonal by Löwdin's method, and our own script averages over energy, so counts and shares are approximate.", "A shell's centre is the mean energy of the middle 80% of its filled states, over all its element's atoms, and its marks are the means around their 10% and 90% points. Its count includes its share of the bonds, so a formally empty shell has one too.", "Energies are from the Fermi level, and states are counted down to −12 eV, or −17 for V 3d. A shell may have gaps between its marks, so its centre is a mean and needn't be a level. Weight in a distant band can pull a mark far out, and the centre too.", "Densities of states are of both spins, and are converged to about 5%, except beside narrow peaks and in dips. Those at the Fermi level are averaged over about 0.1 eV, so beside a steep edge they take in its tail.", "The rest of the states lies in shells that aren't named, such as most elements' outer s, or in no orbital, as between the atoms. Most metals' empty p shells aren't projected on, so their neighbours' counts and shares take in part of that weight.", "These states are calculated without spin–orbit coupling, which would split Ir 5d.", "The remaining notes are on the crystal's structure and ground state.", "r²SCAN puts the magnetic metals Cr, Fe and Co too low in energy beside many of their compounds, so one that has been made can seem unstable, most of all where that element is among its competing phases.", "r²SCAN can give a metal moments that are too large, or that the real one lacks, and can choose the wrong order."], "caution": "The crystal's structure or ground state is in some doubt; see the notes after the results.", "values": {"filled_shells": {"V 3d": {"electrons_per_atom": 4.0, "centre_eV": -1.77, "lower_mark_eV": -4.1, "upper_mark_eV": -0.5}, "Fe 3d": {"electrons_per_atom": 6.8, "centre_eV": -2.46, "lower_mark_eV": -3.9, "upper_mark_eV": -0.9}, "Ir 5d": {"electrons_per_atom": 7.8, "centre_eV": -4.28, "lower_mark_eV": -5.1, "upper_mark_eV": -2.3}}, "states_at_the_fermi_level_per_eV_per_atom": 0.59, "mean_states_per_eV_per_atom_in_ranges_from_the_fermi_level": {"−1.5 to 0 eV": 1.24, "−0.3 to 0 eV": 0.65, "0 to 0.3 eV": 0.7, "0 to 1.5 eV": 1.08}, "shares_at_the_fermi_level_percent": {"V 3d": 72, "Fe 3d": 10, "Ir 5d": 4, "the rest": 14}, "states_at_the_fermi_level_per_eV_per_atom_of_its_element": {"V 3d": 0.57, "Fe 3d": 0.5, "Ir 5d": 0.18}}, "structure": {"cell": {"a": 4.18, "b": 5.935, "c": 8.374}, "sites": [["V", "2a", 0, 0, 0], ["V", "2b", 0.5, 0, 0.2508], ["V", "4d", 0, 0.2428, 0.2495], ["V", "4e", 0.5, 0.2511, 0.5002], ["Fe", "2a", 0, 0, 0.4988], ["Ir", "2b", 0.5, 0, 0.7485]], "relaxed_in": "r²SCAN", "starting_structure": "a calculated one from the Alexandria database"}, "ground_state": {"method": "r²SCAN", "program": "our DFT code", "energy_above_hull_meV_per_atom": 52, "magnetic_order": "ferrimagnetic"}, "notes_on_the_results": {"notes": ["Within 1.5 eV of the Fermi level the density of states, per eV and atom and averaged over about 0.1 eV, is highest (1.66) at +1.45 eV. Within 1.5 eV of the Fermi level it is lowest (0.59) at the Fermi level.", "The remaining notes are on the crystal's structure and ground state.", "Another structure of this formula, one from OQMD in space group Pm-3, lies 49 meV per atom below the crystal."]}, "run_times": {"this_property": ["Our DFT code, r²SCAN single point with density of states (8 atoms, 576 k-points, 3,136-point k-mesh for the density of states, spin-polarised): 2.0 min on 16 vCPUs (Intel Xeon)."]}}